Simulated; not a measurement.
{"formula": "TmCuSn", "space_group": "P6_3/mmc", "property": "electron–phonon coupling and superconductivity", "method": {"name": "An attempt at harmonic phonons and their coupling to the electrons by linear response in r²SCAN, without spin–orbit coupling", "program": "our DFT code", "known_error": "In our tests, several metals that have been made had an imaginary phonon in PBEsol, and of the 48 that didn't, three had one in r²SCAN."}, "notes": ["The remaining notes are on the crystal's structure and ground state.", "A real form can lie above another if it is made at high pressure or temperature. DFT can also misrank two forms, as r²SCAN puts rutile above anatase, and hcp Co above bcc.", "Tm is calculated as trivalent, with its 4f electrons held in the core, so their moment and levels are left out. Its PAW file is pslibrary's, regenerated with an added f projector that was set by agreement with VASP.", "The ground state's values with spin–orbit coupling are our DFT code's without it, plus the changes that VASP finds in r²SCAN, since our DFT code can't add it with our PAW files that hold 4f electrons in the core."], "values": {"electron_phonon_coupling_lambda": null, "superconducting_temperature_without_4f_moments_K": null}, "structure": {"cell": {"a": 4.448, "c": 7.311}, "sites": [["Tm", "2a", 0, 0, 0], ["Cu", "2c", "1/3", "2/3", 0.25], ["Sn", "2d", "1/3", "2/3", 0.75]], "relaxed_in": "r²SCAN", "starting_structure": "a calculated one from the Materials Project"}, "ground_state": {"method": "r²SCAN", "program": "our DFT code", "energy_above_hull_meV_per_atom": 87, "magnetic_order_without_4f_moments": "none"}, "notes_on_the_results": {"notes": ["No value is given. In r²SCAN it has an imaginary harmonic phonon, of 13.6i meV at Γ. The crystal may distort, or be held by its atoms' own motion, or the functional may be wrong. In that phonon, Cu has 83% of the atoms' mean square displacement and Sn 17%. That displacement is 100% along c. Of the mean square motion between Cu and its nearest neighbours (Sn), nearly all is across the bonds.", "The remaining notes are on the crystal's structure and ground state.", "The crystal lies 87 meV per atom above another structure of this formula, one built by analogy with a form of TmAuSn, in space group F-43m."]}, "run_times": {"this_property": ["Our DFT code, r²SCAN single point, 2 runs (6 atoms): 5 s (100 k-points) and 8 s (847 k-points) on 4 vCPUs (AMD EPYC).", "Our DFT code, r²SCAN relaxation (6 atoms, 405 k-points, 4 steps): 13 s on 4 vCPUs (Intel Xeon).", "Our DFT code, r²SCAN DFPT electron–phonon coupling with its ground state, Boltzmann resistivity and Eliashberg equations, stopped early after an imaginary phonon (6 atoms, 144 k-points, 18-point q-mesh): 83 s on 16 vCPUs (AMD EPYC).", "Together these used 24 vCPU-minutes."]}}